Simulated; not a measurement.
{"formula": "ZrPd5Au6", "space_group": "Immm", "property": "Mössbauer parameters", "of": {"nucleus": "197Au"}, "method": {"name": "r²SCAN", "program": "dft", "known_error": "Those of linear gold(I) were 11 to 38% too small, and those of square-planar gold(III) up to 1.9 mm/s off, most of all where the measured one is near zero."}, "notes": ["Spin–orbit coupling is left out, which can move the gradients at and beside Au. In our tests it moved some heavy elements' by next to nothing, and Bi's in Bi₂Se₃ by over half."], "structure": {"cell": {"a": 4.045, "b": 8.026, "c": 12.251}, "sites": [["Zr", "2a", 0, 0, 0], ["Pd", "2d", 0.5, 0, 0.5], ["Pd", "4i", 0, 0, 0.3313], ["Pd", "4j", 0.5, 0, 0.1582], ["Au", "4h", 0, 0.2405, 0.5], ["Au", "8l", 0, 0.2531, 0.1678]], "relaxed_in": "r²SCAN", "starting_structure": "a calculated one from the Alexandria database"}, "values": {"sites": {"Au1": {"isomer_shift_mm_per_s": null, "quadrupole_splitting_mm_per_s": -0.7, "Vzz_1e21_V_per_m2": -6.01, "asymmetry": 0.76, "Vzz_axis": "along c"}, "Au2": {"isomer_shift_mm_per_s": null, "quadrupole_splitting_mm_per_s": 1.05, "Vzz_1e21_V_per_m2": 9.82, "asymmetry": 0.25, "Vzz_axis": "along its bonds to Pd and Zr"}}}, "ground_state": {"method": "r²SCAN", "program": "dft", "energy_above_hull_meV_per_atom": 44, "magnetic_order": "none"}, "notes_on_the_results": {"notes": ["The parameters are for atoms at rest. Velocities are for the γ ray of 77.3 keV. The splitting has the sign of eQVzz, for the ground level's tabulated quadrupole moment Q of +547 mb (Stone, IAEA, INDC(NDS)-0833, 2021). A site's number counts its element's sites in the structure's order.", "At Au1 the isomer shift comes out as +2.04 mm/s.", "At Au2 the isomer shift comes out as +1.14 mm/s.", "By Löwdin's projections in the DFT code, Au1's d orbitals hold 9.65 electrons, and dxy + dx²−y² − (dxz + dyz)/2 − dz² is −0.03, with z along the axis of Vzz; Au2's d orbitals hold 9.68 electrons, and dxy + dx²−y² − (dxz + dyz)/2 − dz² is +0.05, with z along the axis of Vzz. These counts move charge from anions to cations, so they compare only between sites with like neighbours, and to about 0.03 electron. A positive imbalance makes Vzz more positive, but uneven p orbitals, which aren't counted, often outweigh it.", "The isomer shift is against a source in Pt, from the density at the nucleus by a straight line that is fitted to the measured shifts of 12 sites. It misses those by nearly a fifth of their range, so the shift isn't given as a value."]}, "run_times": {"this_property": ["r²SCAN single point with electric field gradients (12 atoms, 1,080 k-points): 2.5 min on 4 vCPUs (Intel Xeon).", "r²SCAN single point with electric field gradients on a coarser k-mesh as a check (12 atoms, 432 k-points): 58 s on 4 vCPUs (Intel Xeon).", "r²SCAN single point (12 atoms, 432 k-points): 65 s on 4 vCPUs (Intel Xeon).", "Together these used 18 vCPU-minutes."]}}